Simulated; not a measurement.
{"material": "ZnO with Be on 8.33% of the cation sites, as a (0001) film at -3% biaxial strain", "wanted": "its permittivity, stiffness and piezoelectric constants", "series": ["ZnO with 4 Be on cation sites, in a cell of 48 formula units, as a film: the strain changes", "ZnO with 4 X on cation sites, in a cell of 48 formula units, as a film at -3% strain: the element X changes", "ZnO with n Be on cation sites, in a cell of 48 formula units, as a film at -3% strain: the number n changes"], "method": "Plane-wave PAW DFT in our DFT code, at 0 K, in a neutral periodic cell of 48 formula units, Zn44Be4O48, with a smooth cutoff centred at 570 eV (510 in HSE06). Structures were searched with the learned potential PET-MAD, and relaxed on the forces of r²SCAN+rVV10. The cations are in one fixed quasi-random arrangement. The film is a bulk cell with no surfaces, whose plane is held at this strain from the same composition's stress-free wurtzite phase (positive is tensile). Its height is free. Values in r²SCAN, PBEsol and LDA are each relaxed again in that functional, on its own lattice. Gaps are between the last filled and the first empty level on four k-points that include Γ, after a search for lower electronic states, and HSE06's are on the r²SCAN+rVV10 structures. Optical permittivities and Born charges are by perturbation theory, on k-points that our DFT code refines. The ions' harmonic response, the stiffness and the Berry phases are by finite differences on a shifted 2×2×2 k-mesh.", "definitions": "Permittivities are relative and at fixed strain, stiffnesses are at fixed field, and piezoelectric constants are the proper ones. All are those of one domain, with no part from moving walls, hopping defects or a change of phase. Axis 3 is c, from a cation to the anion that it bonds along c, and the tensors are averaged about it. d33f = e33/C33 and e31f = e31 − e33·C13/C33 are a clamped film's, kt² = e33²/(e33² + ε₀·ε33·C33), and the sound speed is the longitudinal one at open circuit. Stiffnesses are the slopes of the stress in the strained state, and C13 is that of σ3. The effective polar frequency is that at which one vibration with all the Born charges' strength would give the ions' part of the permittivity. The shifts are means along axis 3, for a field or a strain along it, and linearity is tested only there. Coordinations are Hoppe's effective ones.", "known_errors": ["Mean errors of r²SCAN+rVV10 against measurements at room temperature, with marks that were set beforehand: undoped wurtzites' stiffness, 5% on 15 values (mark 10%); undoped wurtzites' piezoelectric constants, 17% on 6 values (mark 20%); undoped wurtzites' static permittivity, 8% on 5 values (mark 15%); d33 in wurtzite alloys other than AlScN, 57% on 4 values (mark 30%), which misses; their gain in d33, 37% on 6 changes with doping (mark 50%); wurtzites' optical permittivity, 12% on 11 values (mark 10%) and 37% on 5 changes with doping (mark 50%), which misses.", "For ZnO and its alloys alone, the sizes were off by these amounts: static permittivity +12 to +18% (2 values); constants e +9 to +43% (3 values); constants d +71 to +122% (2 values); stiffness −19 to +14% (5 values); optical permittivity +13 to +20% (7 values).", "Most alloys' measured values are films' or resonators', and laboratories differ by up to about half, so that error may not all be the method's. Strained films, GaN's piezoelectric constants and hosts other than AlN, GaN and ZnO weren't checked against measurements.", "Against denser k-meshes, in three alloys, the semilocal permittivities, stiffnesses and e33 moved by 0.2% at most, and the shears' e by under 2%.", "In 8 polar cells VASP, along our DFT code's patterns of shifts, differed on average by 12.6% in the ions' part of ε33, 1.2% in e33 and 0.3% in C33.", "In 12 nitride alloys, the standard deviation between two or three quasi-random arrangements was 0 to 8% in e33, 1 to 12% in d33f and 0 to 5% in ε33."], "phases": {"wurtzite": {"static_permittivity_33": {"r²SCAN+rVV10": 8.87, "r²SCAN": 9.01, "PBEsol": 9.92, "LDA": 9.26}, "static_permittivity_11": {"r²SCAN+rVV10": 8.24, "r²SCAN": 8.28, "PBEsol": 9.21, "LDA": 8.69}, "optical_permittivity_33": {"r²SCAN+rVV10": 4.37, "r²SCAN": 4.33, "PBEsol": 5.04, "LDA": 4.88}, "optical_permittivity_11": {"r²SCAN+rVV10": 4.14, "r²SCAN": 4.1, "PBEsol": 4.81, "LDA": 4.64}, "e33_C_per_m2": {"r²SCAN+rVV10": 0.94, "r²SCAN": 0.88, "PBEsol": 0.88, "LDA": 0.96}, "e31_C_per_m2": {"r²SCAN+rVV10": -0.85, "r²SCAN": -0.84, "PBEsol": -0.85, "LDA": -0.88}, "e15_C_per_m2": {"r²SCAN+rVV10": -0.65, "r²SCAN": -0.62, "PBEsol": -0.61, "LDA": -0.65}, "d33f_pm_per_V": {"r²SCAN+rVV10": 3.16, "r²SCAN": 2.99, "PBEsol": 3.09, "LDA": 3.06}, "e31f_C_per_m2": {"r²SCAN+rVV10": -1.27, "r²SCAN": -1.21, "PBEsol": -1.24, "LDA": -1.3}, "thickness_coupling_kt2_percent": {"r²SCAN+rVV10": 3.6, "r²SCAN": 3.2, "PBEsol": 3.0, "LDA": 3.5}, "C33_GPa": {"r²SCAN+rVV10": 297, "r²SCAN": 293, "PBEsol": 286, "LDA": 314}, "C11_GPa": {"r²SCAN+rVV10": 228, "r²SCAN": 228, "PBEsol": 219, "LDA": 236}, "C12_GPa": {"r²SCAN+rVV10": 145, "r²SCAN": 141, "PBEsol": 136, "LDA": 150}, "C13_GPa": {"r²SCAN+rVV10": 132, "r²SCAN": 126, "PBEsol": 124, "LDA": 139}, "C44_GPa": {"r²SCAN+rVV10": 34, "r²SCAN": 36, "PBEsol": 34, "LDA": 36}, "sound_speed_along_c_km_per_s": {"r²SCAN+rVV10": 7.25, "r²SCAN": 7.2, "PBEsol": 7.1, "LDA": 7.33}, "gap_eV": {"r²SCAN+rVV10": 1.43, "r²SCAN": 1.47, "PBEsol": 0.92, "LDA": 1.03, "HSE06": 2.77}, "lattice_constants_A": {"r²SCAN+rVV10": [3.083, 5.272], "r²SCAN": [3.092, 5.282], "PBEsol": [3.086, 5.284], "LDA": [3.047, 5.227]}, "what_explains_them_in_r²SCAN+rVV10": {"c_over_a": 1.71, "mean_u": 0.3648, "least_and_most_buckling_of_a_column_A": [0.67, 0.84], "volume_per_cation_site_A3": 21.69, "density_g_per_cm3": 5.869, "by_element": {"Zn": {"coordination": 4.0, "bond_A": 1.946, "bader_charge_e": 1.29, "born_charge_11_33_e": [2.03, 2.16], "shift_against_O_pm_per_MV_per_cm": 0.25, "shift_against_O_pm_per_percent_of_strain": 1.15}, "Be": {"coordination": 4.0, "bond_A": 1.667, "bader_charge_e": 1.76, "born_charge_11_33_e": [1.93, 2.03], "shift_against_O_pm_per_MV_per_cm": 0.21, "shift_against_O_pm_per_percent_of_strain": -0.11}, "O": {"coordination": 3.8, "bond_A": 1.902, "bader_charge_e": -1.33, "born_charge_11_33_e": [-2.02, -2.15]}}, "mean_stress_in_the_plane_GPa": -7.4, "effective_polar_frequency_11_33_per_cm": [438, 444], "ions'_part_of_the_permittivity_33": {"linear": 4.5, "between fields of ±1 MV/cm": 4.49}, "with_the_ions_clamped": {"e33_C_per_m2": -0.73, "C33_GPa": 381}, "ions'_part_of_e33_C_per_m2": {"linear": 1.67, "between strains of ±0.5%": 1.67}}}}, "changes": {"from": "ZnO with Be on 8.33% of the cation sites, as a (0001) film at 0% biaxial strain", "the wurtzite phase's static permittivity along c": {"r²SCAN+rVV10": -0.57, "r²SCAN": -0.57, "PBEsol": -0.6, "LDA": -0.55, "methods_agree_on_the_sign": "yes"}, "the wurtzite phase's e33, in C/m²": {"r²SCAN+rVV10": -0.34, "r²SCAN": -0.34, "PBEsol": -0.32, "LDA": -0.31, "methods_agree_on_the_sign": "yes"}, "the wurtzite phase's d33 with its plane clamped, in pm/V": {"r²SCAN+rVV10": -2.32, "r²SCAN": -2.26, "PBEsol": -2.2, "LDA": -2.03, "methods_agree_on_the_sign": "yes"}, "the wurtzite phase's thickness coupling kt², in %": {"r²SCAN+rVV10": -4.2, "r²SCAN": -3.8, "PBEsol": -3.4, "LDA": -3.4, "methods_agree_on_the_sign": "yes"}, "the wurtzite phase's C33, in GPa": {"r²SCAN+rVV10": 62, "r²SCAN": 61, "PBEsol": 59, "LDA": 64, "methods_agree_on_the_sign": "yes"}}, "r²SCAN+rVV10_structure_of_the_wurtzite_phase": {"cell_A": [[9.249, 0.0, 0.0], [0.0, 10.679, 0.0], [0.0, 0.0, 10.543]], "fractional_positions": {"Zn": "0.0012 0.9964 0.0011; 0.1693 0.2514 0.0026; 0.9979 0.1660 0.2482; 0.1727 0.4177 0.2592; 0.0060 0.9988 0.5011; 0.1747 0.2470 0.4984; 0.9998 0.1655 0.7532; 0.1774 0.4185 0.7409; 0.0018 0.4986 0.0013; 0.1710 0.7513 0.0019; 0.9963 0.6690 0.2489; 0.1710 0.9186 0.2605; 0.0092 0.5016 0.5008; 0.1768 0.7489 0.5018; 0.9989 0.6690 0.7542; 0.1760 0.9180 0.7429; 0.3343 0.0017 0.0006; 0.4970 0.2614 0.9909; 0.3403 0.1648 0.2557; 0.5003 0.4242 0.2553; 0.4925 0.2530 0.5054; 0.3376 0.1656 0.7429; 0.3372 0.4976 0.9911; 0.4994 0.7502 0.0094; 0.3381 0.6611 0.2576; 0.5005 0.9117 0.2580; 0.4988 0.7463 0.4919; 0.3400 0.6542 0.7438; 0.4942 0.9155 0.7441; 0.6631 0.0005 0.9998; 0.8327 0.2523 0.0017; 0.6633 0.1697 0.2494; 0.8276 0.4265 0.2515; 0.6583 0.0024 0.5009; 0.8341 0.2525 0.5005; 0.6622 0.1738 0.7507; 0.8263 0.4204 0.7498; 0.6550 0.4996 0.0000; 0.8281 0.7473 0.0091; 0.8282 0.9108 0.2524; 0.6568 0.5042 0.4986; 0.8266 0.7456 0.4940; 0.6616 0.6599 0.7512; 0.8293 0.9131 0.7503", "Be": "0.3357 0.9988 0.4969; 0.4982 0.4180 0.7339; 0.3387 0.4953 0.4996; 0.6639 0.6658 0.2461", "O": "0.9993 0.9939 0.1864; 0.1709 0.2494 0.1874; 0.0023 0.1682 0.4319; 0.1913 0.4231 0.4456; 0.9993 0.9967 0.6845; 0.1659 0.2480 0.6812; 0.0002 0.1661 0.9372; 0.1664 0.4162 0.9256; 0.0046 0.4987 0.1859; 0.1718 0.7506 0.1879; 0.0046 0.6712 0.4327; 0.1901 0.9239 0.4449; 0.0001 0.5003 0.6847; 0.1712 0.7456 0.6852; 0.9989 0.6692 0.9385; 0.1692 0.9174 0.9274; 0.3372 0.9979 0.1827; 0.4989 0.2588 0.1774; 0.3376 0.1440 0.4406; 0.4788 0.4232 0.4383; 0.3365 0.0031 0.6558; 0.4989 0.2716 0.6890; 0.3340 0.1668 0.9271; 0.4984 0.4213 0.8975; 0.3335 0.4996 0.1740; 0.5174 0.7398 0.1953; 0.3345 0.6403 0.4433; 0.4789 0.9225 0.4422; 0.3544 0.4883 0.6633; 0.5015 0.7486 0.6751; 0.3363 0.6676 0.9286; 0.4980 0.9139 0.9287; 0.6634 0.0004 0.1845; 0.8315 0.2566 0.1855; 0.6617 0.1723 0.4334; 0.8327 0.4235 0.4361; 0.6641 0.0047 0.6845; 0.8342 0.2516 0.6835; 0.6645 0.1688 0.9343; 0.8284 0.4208 0.9348; 0.6621 0.5213 0.1873; 0.8104 0.7378 0.1939; 0.6632 0.6657 0.4059; 0.8310 0.9191 0.4362; 0.6450 0.4899 0.6835; 0.8280 0.7445 0.6784; 0.6635 0.6672 0.9326; 0.8314 0.9136 0.9351"}}, "run_times": ["one phase's search with PET-MAD, and its r²SCAN+rVV10 relaxations in our DFT code, 2 runs (96 atoms): 80 to 109 s each on 8 vCPUs (AMD EPYC).", "one phase's r²SCAN+rVV10 relaxations in our DFT code as a clamped film, with starts and steps from PET-MAD (96 atoms): 70 s on 8 vCPUs (AMD EPYC).", "r²SCAN+rVV10 relaxations and responses to fields and strains, for 1 phase, in our DFT code (96 atoms): 99 s on one H100.", "the phases relaxed again in r²SCAN, in our DFT code, with steps from PET-MAD (96 atoms): 92 s on 8 vCPUs (AMD EPYC).", "r²SCAN relaxations and responses to fields and strains, for 1 phase, in our DFT code (96 atoms): 65 s on one H100.", "the phases relaxed again in PBEsol, in our DFT code, with steps from PET-MAD (96 atoms): 146 s on 8 vCPUs (Intel Xeon).", "PBEsol relaxations and responses to fields and strains, for 1 phase, in our DFT code (96 atoms): 61 s on one H100.", "the phases relaxed again in LDA, in our DFT code, with steps from PET-MAD (96 atoms): 60 s on 8 vCPUs (AMD EPYC).", "LDA relaxations and responses to fields and strains, for 1 phase, in our DFT code (96 atoms): 55 s on one H100.", "HSE06 single points in our DFT code, with a search for lower electronic states (96 atoms): 12 s on one H100."]}